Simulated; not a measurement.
{"formula": "HfTaGa", "space_group": "Fmmm", "property": "relaxed structure and formation energy", "method": {"name": "r²SCAN", "program": "dft", "known_error": "On alloys and other crystals with few anions or none in our tests, it missed measured formation enthalpies by 0.05 eV per atom and volumes by 1.5% on average. Its competing phases and elements may have used any of our builds. Put on one zero, their energies agreed within 0.13 meV per atom in nine of ten, but about one magnetic run in fifty ended in another state."}, "notes": ["A learned potential took the relaxation's first steps, and DFT finished it. No distortion of lower symmetry was looked for, except any that an order of spins or orbitals brings, so the crystal may be unstable against one.", "The values with spin–orbit coupling rest on a further run, with no atom moved. All the others leave it out.", "The hull is built from a list of measured and predicted phases of these elements, in the same method. Most of those were relaxed by a learned potential and then loosely by DFT, which in a few left the potential's cell as it was.", "In our tests the cohesive energies of 22 transition metals missed by 0.4 eV per atom on average, and a compound carries its elements' errors in proportion.", "The states at the Fermi level are averaged over about 0.1 eV.", "The formation energy is relative to hcp Hf, bcc Ta and α-Ga.", "Our list of phases has no other structure of this formula, so none was compared."], "structure": {"cell": {"a": 5.169, "b": 9.023, "c": 9.236}, "sites": [["Hf", "8h", 0, 0.1567, 0], ["Ta", "8i", 0, 0, 0.3487], ["Ga", "8f", 0.25, 0.25, 0.25]], "relaxed_in": "r²SCAN", "before_relaxation": {"source": "a calculated one from the Open Quantum Materials Database", "space_group": "Fmmm", "cell": {"a": 5.198, "b": 9.065, "c": 9.276}, "sites": [["Hf", "8h", 0, 0.1571, 0], ["Ta", "8i", 0, 0, 0.3496], ["Ga", "8f", 0.25, 0.25, 0.25]]}}, "values": {"formation_energy_eV_per_atom": -0.423, "energy_above_hull_meV_per_atom": 28, "cohesive_energy_eV_per_atom": 6.14, "band_gap_eV": 0.0, "states_at_fermi_level_per_eV_per_atom": 0.3, "unenhanced_sommerfeld_coefficient_mJ_per_K2_per_mol_of_atoms": 0.71, "density_g_per_cm3": 13.24, "volume_Å3_per_atom": 17.95, "magnetic_order": "none", "formation_energy_with_spin_orbit_eV_per_atom": -0.426, "band_gap_with_spin_orbit_eV": 0.0, "states_at_fermi_level_with_spin_orbit_per_eV_per_atom": 0.3, "dimensions_of_bonding": 3, "is_polar": false, "nearest_neighbours_Å": {"Ga–Ga": 2.58, "Ta–Ga": 2.75, "Hf–Ga": 2.78}, "neighbours": {"Hf": "4 Ga at 2.78 Å, 3 Hf (1 at 2.83 and 2 at 3.08 Å) and 8 Ta (4 at 3.26, 2 at 3.40 and 2 at 3.52 Å)", "Ta": "4 Ga at 2.75 Å, 3 Ta (1 at 2.79 and 2 at 3.16 Å) and 8 Hf (4 at 3.26, 2 at 3.40 and 2 at 3.52 Å)", "Ga": "2 Ga at 2.58 Å, 4 Ta at 2.75 Å and 4 Hf at 2.78 Å"}, "lowest_mixture_of_other_formulas": [{"formula": "Hf3Ta2Ga3", "space_group": "P6_3/mcm", "share_of_atoms": 0.889, "formation_energy_eV_per_atom": -0.506, "structure_is_by_analogy": true}, {"formula": "Ta", "space_group": "P-42_1m", "share_of_atoms": 0.111, "formation_energy_eV_per_atom": -0.01, "lies_below_the_elements_reference": true, "structure_is_from": "the Materials Project"}], "energy_above_that_mixture_meV_per_atom": 28}, "notes_on_the_results": {"notes": ["No lower state came from starting with parallel spins.", "Its electrons could fill whole bands, but these overlap the next by at least 0.82 eV."]}, "run_times": {"relaxation_and_ground_state": ["The learned potential PET-MAD, first guess at the structure, which DFT may not use (6 atoms): 12 s on 4 vCPUs (AMD EPYC).", "r²SCAN single point, 5 runs (6 atoms): from 9 s (7×7×7 k-mesh, light settings) to 17 s (864 k-points) on 4 vCPUs (AMD EPYC), summing to 68 s.", "r²SCAN relaxation (6 atoms, 320 k-points, 6 steps): 19 s on 4 vCPUs (AMD EPYC).", "r²SCAN single point with band energies (6 atoms, 8×8×8 k-mesh, bands at 367 k-points): 8 s on 16 vCPUs (AMD EPYC).", "r²SCAN single point with density of states (6 atoms, 6×6×6 k-mesh, 12×12×12 k-mesh for the density of states): 12 s on 4 vCPUs (AMD EPYC).", "r²SCAN+SOC single point with density of states (6 atoms, 6×6×6 k-mesh, 12×12×12 k-mesh for the density of states): 23 s on 16 vCPUs (AMD EPYC).", "Together these used 16 vCPU-minutes."]}}